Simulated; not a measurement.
{"formula": "(NH4)2C8O4F4", "space_group": "C2/m", "property": "effective masses", "method": {"name": "r²SCAN+rVV10 without spin–orbit coupling or phonons, as the bare bands' conductivity masses, averaged over each edge's carriers at 300 K", "program": "The DFT code and BoltzTraP2 26.3.1"}, "notes": ["A carrier's mass is the harmonic mean over directions.", "The distance to the next band is the least at one k-point, among the states within 0.1 eV of the edge.", "Coordinates of k are in the reciprocal axes of the conventional cell.", "The remaining notes are on the crystal's structure and ground state.", "In a crystal of molecules, the gap in r²SCAN+rVV10 was typically 35 to 45% narrower than by G₀W₀ in our tests."], "structure": {"cell": {"a": 6.636, "b": 19.613, "c": 3.515, "beta": 92.63}, "sites": [["C", "4g", 0, 0.0726, 0], ["C", "4g", 0, 0.1495, 0], ["C", "8j", 0.1688, 0.0353, 0.1248], ["H", "8j", 0.0742, 0.2619, 0.6949], ["H", "8j", 0.1057, 0.3228, 0.3688], ["O", "8j", 0.1568, 0.1789, 0.8998], ["N", "4h", 0, 0.2939, 0.5], ["F", "8j", 0.1653, 0.433, 0.7374]], "relaxed_in": "r²SCAN+rVV10", "starting_structure": "a measured one from the Crystallography Open Database"}, "values": {"electron_mass_mₑ": 4.5, "electron_masses_by_direction_mₑ": {"along c": 2.1, "along b": 6.3, "normal to the bc plane": 33}, "electron_density_of_states_mass_mₑ": 4.7, "effective_density_of_conduction_states_at_300_K_per_cm3": 2.5e+20, "conduction_bottom_at": "zone-boundary point k = (0, 1, 0.5)", "distance_to_the_next_conduction_band_eV": 1.64, "hole_mass_mₑ": 3.7, "hole_masses_by_direction_mₑ": {"along b": 2.7, "at 6° from c": 2.9, "at 6° from the normal to the bc plane": 11}, "hole_density_of_states_mass_mₑ": 3.5, "effective_density_of_valence_states_at_300_K_per_cm3": 1.7e+20, "valence_top_at": "zone-boundary point k = (0, 1, 0)", "distance_to_the_next_valence_band_eV": 0.03}, "ground_state": {"method": "r²SCAN+rVV10", "program": "dft", "energy_above_hull_meV_per_atom": 203, "magnetic_order": "none"}, "notes_on_the_results": {"notes": ["The remaining notes are on the crystal's structure and ground state.", "Its volume ends 6% smaller than in the measured structure from which it began. The calculation leaves out thermal and zero-point expansion."], "on_the_method": {"known_error": "We have no test on crystals of molecules or on bands as narrow as its electrons' and holes', whose masses depend strongly on the functional, and whose real carriers often hop as small polarons."}}, "run_times": {"this_property": ["r²SCAN+rVV10 single point with band energies, 4 runs (26 atoms, 48 k-points): from 8 s (bands at 89 k-points) to 12 s (bands at 320 k-points) on 16 vCPUs (AMD EPYC), summing to 43 s.", "r²SCAN+rVV10 single point with band energies (26 atoms, 48 k-points, bands at 5 k-points): 10 s on 4 vCPUs (AMD EPYC).", "BoltzTraP2, band interpolation and Boltzmann transport (26 atoms, 3 bands, 345 irreducible k-points): 6 s on 4 vCPUs (AMD EPYC).", "Together these used 13 vCPU-minutes."]}}